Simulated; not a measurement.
{"formula": "Y3NS3", "space_group": "Pnma", "property": "lattice thermal conductivity", "of": {"temperature_K": 600}, "method": {"name": "the phonons' Boltzmann equation with three-phonon, four-phonon and isotope scattering, and wave-like tunnelling between branches, on forces from r²SCAN", "program": "The DFT code, phono3py 4.13 and FourPhonon 1.3, with our own scripts for the force constants", "known_error": "In our test of r²SCAN near 300 K on 44 crystals that are bonded in three dimensions, it lay typically 13% above single crystals' measured values and 50% above polycrystals', and one in ten was off by a factor of 2."}, "notes": ["The crystal is taken as perfectly ordered, and any mixing of its elements on one kind of site, as in a solid solution, would usually lower the conductivity, and greatly if their masses differ widely.", "The conductivity is a mean over directions, for the perfect lattice as it is at 0 K, whether or not that survives to this temperature.", "The force constants were fitted to the forces in 50 randomly displaced supercells, with Born charges found by perturbation theory with r²SCAN.", "The strongest bonds set the cubic forces' share, which says little of a loosely held atom.", "The carriers' medians are weighted by the heat that each mode carries, and that of the free path needn't be the product of the other two. These medians follow whichever modes still carry the heat, so more scattering can raise them.", "The carriers' speed along a direction is only its part that way, and the figures that name no direction are of the mean.", "Branches are counted from the lowest at each wavevector.", "The phonons' mesh has 195 wavevectors, and a listed mode's share of the heat is that of all its equivalent wavevectors together. The modes nearest Γ also stand for the longer waves that the mesh misses, so their shares, and those of the lowest frequencies, depend on the mesh.", "Tunnelling between branches is in the conductivity, and is left out of the shares of the heat and of the medians.", "An element's sites are numbered in the order in which the structure lists them.", "Wavevectors q are in the reciprocal axes of the conventional cell.", "The remaining notes are on the crystal's structure and ground state.", "The gap in r²SCAN is typically 20 to 30% too narrow, by our tests."], "caution": "The crystal's structure or ground state is in some doubt; see the notes after the results.", "values": {"conductivity_W_per_m_K": 1.7, "conductivity_by_axis_W_per_m_K": {"a": 1.3, "b": 2.8, "c": 1.1}, "isotopically_pure_conductivity_W_per_m_K": 1.7, "conductivity_in_100_nm_grains_W_per_m_K": 1.5, "conductivity_by_axis_within_one_100_nm_grain_W_per_m_K": {"a": 1.0, "b": 2.5, "c": 0.9}, "frequency_below_which_heat_is_carried_in_100_nm_grains_cm-1": {"50%": 68, "90%": 241}, "percent_of_heat_by_the_lowest_three_branches_in_100_nm_grains": 44, "lattice_thermal_diffusivity_mm2_per_s": 0.9, "isochoric_heat_capacity_MJ_per_m3_K": 1.91, "heat_carriers": {"median_free_path_nm": 9.4, "median_speed_km_per_s": 2.5, "median_lifetime_ps": 3.4, "percent_of_heat_capacity_that_carries_half_the_heat": 1.2}, "heat_carriers_along_the_best_direction": {"median_speed_km_per_s": 1.9, "median_lifetime_ps": 2.3, "percent_of_heat_capacity_that_carries_half_the_heat": 2.0}, "heat_carriers_along_the_worst_direction": {"median_speed_km_per_s": 2.2, "median_lifetime_ps": 6.8, "percent_of_heat_capacity_that_carries_half_the_heat": 0.16}, "frequency_below_which_heat_is_carried_cm-1": {"50%": 58, "90%": 213}, "percent_of_heat_by_frequency_cm-1": {"0 to 50": 45, "50 to 100": 27, "100 to 150": 12, "150 to 200": 5, "200 to 250": 3, "250 to 300": 2, "300 to 350": 1, "350 to 400": 0, "400 to 450": 1, "over 450": 5}, "percent_of_heat_by_branch": {"1": 17, "2": 20, "3": 15, "4": 3, "5": 5, "6": 3, "7 to 84": 37}, "modes_that_carry_the_most_heat": [{"branch": 3, "at": "q = (0, 1/13, 0)", "equivalent_wavevectors": 2, "frequency_cm-1": 41, "speed_km_per_s": 5.8, "lifetime_ps": 13, "percent_of_heat": 4.0}, {"branch": 2, "at": "q = (1/5, 0, 0)", "equivalent_wavevectors": 2, "frequency_cm-1": 18, "speed_km_per_s": 3.1, "lifetime_ps": 52, "percent_of_heat": 3.4}, {"branch": 3, "at": "q = (1/5, 0, 0)", "equivalent_wavevectors": 2, "frequency_cm-1": 30, "speed_km_per_s": 5.2, "lifetime_ps": 17, "percent_of_heat": 3.1}, {"branch": 2, "at": "q = (1/5, 1/13, 0)", "equivalent_wavevectors": 4, "frequency_cm-1": 29, "speed_km_per_s": 3.3, "lifetime_ps": 18, "percent_of_heat": 3.0}, {"branch": 3, "at": "q = (1/5, 1/13, 0)", "equivalent_wavevectors": 4, "frequency_cm-1": 46, "speed_km_per_s": 5.1, "lifetime_ps": 6.3, "percent_of_heat": 2.4}, {"branch": 1, "at": "q = (0, 0, 1/3)", "equivalent_wavevectors": 2, "frequency_cm-1": 26, "speed_km_per_s": 2.8, "lifetime_ps": 22, "percent_of_heat": 2.2}, {"branch": 1, "at": "q = (1/5, 1/13, 0)", "equivalent_wavevectors": 4, "frequency_cm-1": 28, "speed_km_per_s": 3.1, "lifetime_ps": 14, "percent_of_heat": 2.0}, {"branch": 2, "at": "q = (1/5, 1/13, 1/3)", "equivalent_wavevectors": 8, "frequency_cm-1": 39, "speed_km_per_s": 2.9, "lifetime_ps": 7.0, "percent_of_heat": 1.8}], "heat_capacity_weighted_anharmonic_linewidth_percent_of_frequency": 3.3, "cubic_forces_at_classical_thermal_displacements_percent_of_harmonic": 22, "four_phonon_percent_of_heat_carrying_phonons_scattering": 11, "tunnelling_percent_of_conductivity": 17}, "structure": {"cell": {"a": 11.947, "b": 3.82, "c": 12.906}, "sites": [["Y", "4c", 0.0486, 0.25, 0.1419], ["Y", "4c", 0.0644, 0.25, 0.6324], ["Y", "4c", 0.2101, 0.25, 0.8589], ["N", "4c", 0.033, 0.25, 0.798], ["S", "4c", 0.0947, 0.25, 0.4033], ["S", "4c", 0.2764, 0.25, 0.1919], ["S", "4c", 0.3673, 0.25, 0.4904]], "relaxed_in": "r²SCAN", "starting_structure": "a calculated one from the Alexandria database"}, "ground_state": {"method": "r²SCAN", "program": "dft", "energy_above_hull_meV_per_atom": 9, "magnetic_order": "none"}, "notes_on_the_results": {"notes": ["The conductivity would be 12% higher without four-phonon scattering, and 1% lower in the relaxation-time approximation.", "Our own correction for the longest sound waves, which phono3py's mesh samples poorly, gives 11% of the conductivity.", "The grains' walls are taken to scatter every phonon. The conductivity in grains includes 0.29 W/(m K) of tunnelling, which was calculated again with the walls' scattering added to the modes' widths. The values by axis within one grain include tunnelling.", "Tunnelling isn't calculated again for the mean values without four-phonon scattering and with one isotope of each element, but is held at 0.29 W/(m K).", "By the fitted force constants, the lowest optical mode at Γ is 46 cm⁻¹, moving the atoms mostly along b, with 73% of its kinetic energy on Y (34% on Y2 and 23% on Y1) and 24% on S; and the lowest mode of the waves that double the cell, at q = (1/2, 0, 0), is 31 cm⁻¹, moving the atoms mostly along b, with 72% of its kinetic energy on Y (27% on Y2 and 23% on Y1) and 25% on S. Under 40 cm⁻¹ the fit can be off by tens of cm⁻¹, and can hide a weak instability. A mode can be low because its atoms are heavy, so these shares needn't show which atom is held most loosely.", "A separate calculation of its harmonic spectrum, by frozen waves, found no imaginary mode at its own wavevectors.", "The remaining notes are on the crystal's structure and ground state.", "Learned potentials relaxed some other structures of this formula and put them higher, and DFT didn't calculate them, so one may still be lower."]}, "run_times": {"this_property": ["Drawing of randomly displaced supercells: 2 s on 4 vCPUs (AMD EPYC).", "r²SCAN single point, 54 runs: from 12 s (112 atoms, 3 k-points) to 68 s (140 atoms, 2×2×2 k-mesh) on 16 vCPUs, summing to 29 min.", "r²SCAN DFPT permittivity and Born charges with their ground state (28 atoms, 32 k-points, further k-points of its own for the field's response): 60 s on 16 vCPUs (AMD EPYC).", "phono3py and FourPhonon, phonon Boltzmann transport with three-phonon scattering and randomly sampled four-phonon processes, after a fit of force constants to given forces (28 atoms, 195 three-phonon q-points): 6.3 min on 16 vCPUs (Intel Xeon).", "Together these used 9.7 vCPU-hours."]}}